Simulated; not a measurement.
{"formula": "Ag2MgCoF6", "space_group": "P2_1/c", "property": "relaxed structure and formation energy", "method": {"name": "r²SCAN+U (U = 2.3 eV on Co)", "program": "dft", "known_error": "On oxides and halides with a U in our tests, it missed measured formation enthalpies by 0.03 eV per atom and volumes by 1% on average. Its competing phases and elements may have used any of our builds. Put on one zero, their energies agreed within 0.13 meV per atom in nine of ten, but about one magnetic run in fifty ended in another state."}, "notes": ["A learned potential took the relaxation's first steps, and DFT finished it. No distortion of lower symmetry was looked for, except any that an order of spins or orbitals brings, so the crystal may be unstable against one.", "The hull is built from a list of measured and predicted phases of these elements, in the same method. Most of those were relaxed by a learned potential and then loosely by DFT, which in a few left the potential's cell as it was.", "The energies of the metals with a U, and of O₂, F₂ and Cl₂, each have a shift that is fitted to measured formation enthalpies.", "In our tests on fluorides of Cr and Co, the method favoured the metal's higher valence by about 0.2 eV per metal atom, which bears on the energy above the hull.", "A label such as F1 counts that element's sites, in the structure's order.", "The formation energy is relative to fcc Ag, hcp Mg, Co's fitted energy and F₂'s fitted energy.", "Our list of phases has no other structure of this formula, so none was compared.", "In our tests on five chlorides and bromides, the gap in r²SCAN with a U was up to 1.5 eV too narrow. We have tested no fluoride, whose gap may be several eV too narrow.", "r²SCAN+U can choose the wrong magnetic order, or give one to a crystal that really has none."], "caution": "Some of these results are doubtful; see the notes after them.", "structure": {"cell": {"a": 5.594, "b": 5.583, "c": 9.615, "beta": 125.43}, "sites": [["Ag", "4e", 0.2439, 0.0238, 0.7504], ["Mg", "2a", 0, 0, 0], ["Co", "2d", 0.5, 0, 0.5], ["F", "4e", 0.1757, 0.2273, 0.4563], ["F", "4e", 0.2296, 0.7223, 0.4594], ["F", "4e", 0.3263, 0.0149, 0.246]], "relaxed_in": "r²SCAN+U (U = 2.3 eV on Co)", "before_relaxation": {"source": "a calculated one from the Alexandria database", "space_group": "P2_1/c", "cell": {"a": 5.679, "b": 5.683, "c": 9.766, "beta": 125.47}, "sites": [["Ag", "4e", 0.2459, 0.01, 0.7504], ["Mg", "2a", 0, 0, 0], ["Co", "2d", 0.5, 0, 0.5], ["F", "4e", 0.1956, 0.2418, 0.4587], ["F", "4e", 0.2179, 0.7391, 0.4605], ["F", "4e", 0.3259, 0.0057, 0.2486]]}}, "values": {"formation_energy_eV_per_atom": -2.336, "energy_above_hull_meV_per_atom": 2, "band_gap_eV": 2.31, "gap_is_direct": false, "least_direct_gap_eV": 2.32, "density_g_per_cm3": 5.6, "volume_Å3_per_atom": 12.24, "magnetic_order": "antiferromagnetic", "kind_of_order_is_decided_in_this_method": false, "net_moment_μB_per_formula_unit": 0.0, "dimensions_of_bonding": 3, "is_polar": false, "nearest_neighbours_Å": {"Mg–F": 1.98, "Co–F": 2.04, "Ag–F": 2.39}, "neighbours": {"Ag": "8 F at 2.39 to 2.86 Å [1 more F at 3.05 Å]", "Mg": "6 F at 1.98 Å [MgF₆ octahedron]", "Co": "6 F (4 at 2.04 and 2 at 2.05 Å) [CoF₆ octahedron]", "F1": "1 Mg at 1.98 Å, 1 Co at 2.05 Å and 3 Ag (1 at 2.45, 1 at 2.62 and 1 at 2.86 Å)", "F2": "1 Mg at 1.98 Å, 1 Co at 2.04 Å and 3 Ag (1 at 2.47, 1 at 2.63 and 1 at 2.86 Å)", "F3": "1 Mg at 1.98 Å, 1 Co at 2.04 Å and 2 Ag at 2.39 and 2.62 Å"}, "shortest_distances_of_other_pairs_Å": {"Ag–Co": 3.3, "Ag–Mg": 3.3, "Ag–Ag": 3.9, "Mg–Co": 3.92}, "lowest_mixture_of_other_formulas": [{"formula": "AgCoF3", "space_group": "C2/c", "share_of_atoms": 0.5, "formation_energy_eV_per_atom": -1.889, "structure_is_from": "our own calculations"}, {"formula": "AgMgF3", "space_group": "R-3c", "share_of_atoms": 0.5, "formation_energy_eV_per_atom": -2.788, "structure_is_from": "the Materials Project"}], "energy_above_that_mixture_meV_per_atom": 2}, "notes_on_the_results": {"notes": ["The lowest orders that were compared lie within 1 meV per magnetic atom of each other, so in this method the crystal would order only below about 10 K, if at all, unless other pairs of spins couple more strongly.", "Through its 8 F, Ag shares faces with 1 Mg and 1 Co, edges with 4 Ag, 2 Mg and 2 Co, and corners with 6 Ag, 1 Mg and 1 Co. Through its 6 F, Mg shares faces with 2 Ag, edges with 4 Ag, and corners with 2 Ag and 6 Co. Through its 6 F, Co shares faces with 2 Ag, edges with 4 Ag, and corners with 2 Ag and 6 Mg.", "The magnetic order is undecided, since the lowest states are too close to rank with confidence.", "The gap depends on the order: in r²SCAN+U and on the same k-points, another state, with a net moment of 3.0 μB per formula unit, has a gap that is 0.07 eV narrower.", "Occupations of the d shells' natural orbitals, out of 1 for each spin, with U = 2.3 eV on Co: Co, majority 1.00 × 5 and minority 1.00 × 2, 0.08 × 2, 0.03.", "The electrons with a U may settle in several states, and this is the lowest that a search found in this cell.", "The band gap is indirect, from the zone-boundary point k = (0, 0.5, 0.5) to Γ. The least direct gap lies at Γ. Here k is in the reciprocal axes of the conventional cell."]}, "run_times": {"relaxation_and_ground_state": ["The learned potential PET-OMat, first guess at the structure, which DFT may not use (20 atoms): 10 s on 4 vCPUs (AMD EPYC).", "r²SCAN+U single point, 8 runs (20 atoms): from 12 s (36 k-points, light settings) to 40 s (36 k-points, spin-polarised) on 4 vCPUs (AMD EPYC), summing to 2.9 min.", "r²SCAN+U single point, 9 runs (spin-polarised): from 12 s (20 atoms, 36 k-points, light settings) to 25 s (40 atoms, 16 k-points, light settings) on 16 vCPUs (AMD EPYC), summing to 2.9 min.", "r²SCAN+U search for the lowest filling of the orbitals, 2 runs (20 atoms, 12 k-points, spin-polarised, light settings): 27 s to 3.0 min each on 4 vCPUs (AMD EPYC).", "r²SCAN+U relaxation (20 atoms, 36 k-points, spin-polarised, 8 steps): 27 s on 16 vCPUs (AMD EPYC).", "r²SCAN+U single point with band energies, 2 runs (20 atoms, 150 k-points, spin-polarised): 33 s (bands at 33 k-points) and 42 s (bands at 148 k-points) on 16 vCPUs (AMD EPYC).", "Together these used 99 vCPU-minutes."]}}